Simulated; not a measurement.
{"formula": "YCo2RhSi2", "space_group": "Imma", "property": "surface energy and work function", "of": {"face": "(0 1 0)", "terminations": ["YRh, with Si at 1.71 Å beneath it as cut", "Si, with 2 Co at 0.65 Å beneath it as cut"]}, "method": {"name": "r²SCAN on a slab", "program": "dft", "known_error": "In our r²SCAN tests, work functions were 0.2 eV too low on average and up to 0.7 (37 faces of 16 crystals), and five elements' mean surface energies within 21% of measurement; compounds' are untested."}, "notes": ["The slab has no spin, so any moment that Co would take up at the face is left out.", "The surface stress is rough: in our test on one face of a metal, it went from 0.8 to 1.9 N/m with the mesh and the thickness.", "The cut breaks 22.3 Y–Co (3.02 to 3.38 Å), 16.7 Y–Si (3.03 to 3.20 Å), 11.1 Co–Rh (2.70 Å) and 11.1 Rh–Si (2.43 Å) bonds per nm², for the two new faces together.", "The slab's two sides differ, so its energy and stress are their means, and any pair of numbers is in the order of the terminations.", "The slab is bare and stoichiometric. A learned potential (PET-OMat) chose its cut and starting positions, from which r²SCAN relaxed it, with its middle held. A reconstruction may have been missed, and no other thickness was tried.", "The remaining notes are on the crystal's structure and ground state.", "r²SCAN puts the magnetic metals Cr, Fe and Co too low in energy beside many of their compounds, so one that has been made can seem unstable, most of all where that element is among its competing phases."], "values": {"mean_surface_energy_J_per_m2": 2.2, "work_function_eV": [4.17, 4.77], "mean_tensile_surface_stress_averaged_over_directions_N_per_m": 1.4, "outer_atoms_move_out_from_slab_middle_A": [{"Y": -0.13, "Rh": -0.04}, {"Si": -0.11}]}, "structure": {"cell": {"a": 6.854, "b": 9.418, "c": 5.237}, "sites": [["Y", "4e", 0, 0.25, 0.7184], ["Co", "8f", 0.2799, 0, 0], ["Rh", "4c", 0.25, 0.25, 0.25], ["Si", "8h", 0, 0.0687, 0.2022]], "relaxed_in": "r²SCAN", "starting_structure": "a calculated one, made by putting other elements into a structure from the Materials Project or the Crystallography Open Database and relaxing it with the learned potential PET-OMat", "slab": {"atoms": 36, "thickness_A": 14.1, "surface_cell": {"a": 5.24, "b": 6.85, "gamma": 90.0}}}, "ground_state": {"method": "r²SCAN", "program": "dft", "energy_above_hull_meV_per_atom": 19, "magnetic_order": "none"}, "run_times": {"this_property": ["The learned potential PET-OMat, first guess at the structure, which DFT may not use (12 atoms): 9 s on 4 vCPUs (Intel Xeon).", "The learned potential PET-OMat, screening and relaxations of candidate slabs, 3 runs (at most 112 atoms): from 35 s (1 face) to 6.0 min (12 faces) on 16 vCPUs, summing to 7.8 min.", "r²SCAN relaxation in a fixed cell, 5 runs (cell with vacuum): from 74 s (36 atoms, 42 k-points, 4 steps) to 3.1 min (72 atoms, 24 k-points, 6 steps) on 16 vCPUs (Intel Xeon), summing to 9.4 min.", "r²SCAN single point, 10 runs: from 48 s (12 atoms, 1,188 k-points) to 3.4 min (72 atoms, 48 k-points, cell with vacuum) on 16 vCPUs (Intel Xeon), summing to 18 min.", "Together these used 9.4 vCPU-hours.", "These runs were for 5 cuts of its faces together."]}}